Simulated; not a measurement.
{"formula": "HfB", "space_group": "Cmcm", "property": "relaxed structure and formation energy", "method": {"name": "r²SCAN", "program": "dft", "known_error": "On alloys and other crystals with few anions or none in our tests, it missed measured formation enthalpies by 0.05 eV per atom and volumes by 1.5% on average. Its competing phases and elements may have used one too. Put on one zero, their energies agreed within 0.13 meV per atom in nine of ten, but about one magnetic run in fifty ended in another state."}, "notes": ["A learned potential took the relaxation's first steps, and DFT finished it. No distortion of lower symmetry was looked for, except any that an order of spins or orbitals brings, so the crystal may be unstable against one.", "The values with spin–orbit coupling rest on a further run, with no atom moved. All the others leave it out.", "The hull is built from a list of measured and predicted phases of these elements, in the same method. Most of those were relaxed by a learned potential and then loosely by DFT, which in a few left the potential's cell as it was.", "In our tests the cohesive energies of 22 transition metals missed by 0.4 eV per atom on average, and a compound carries its elements' errors in proportion.", "The states at the Fermi level are averaged over about 0.1 eV.", "The formation energy is relative to hcp Hf and α-rhombohedral B."], "values": {"formation_energy_eV_per_atom": -0.777, "energy_above_hull_meV_per_atom": 25, "cohesive_energy_eV_per_atom": 7.05, "band_gap_eV": 0.0, "states_at_fermi_level_per_eV_per_atom": 0.39, "unenhanced_sommerfeld_coefficient_mJ_per_K2_per_mol_of_atoms": 0.93, "density_g_per_cm3": 12.18, "volume_Å3_per_atom": 12.91, "magnetic_order": "none", "formation_energy_with_spin_orbit_eV_per_atom": -0.78, "band_gap_with_spin_orbit_eV": 0.0, "states_at_fermi_level_with_spin_orbit_per_eV_per_atom": 0.39, "dimensions_of_bonding": 3, "is_polar": false, "nearest_neighbours_Å": {"B–B": 1.91, "Hf–B": 2.51}, "neighbours": {"Hf": "7 B (4 at 2.51, 2 at 2.52 and 1 at 2.75 Å) and 10 Hf at 3.06 to 3.51 Å", "B": "2 B at 1.91 Å (115° apart) and 7 Hf (4 at 2.51, 2 at 2.52 and 1 at 2.75 Å)"}, "lowest_mixture_of_other_formulas": [{"formula": "HfB2", "space_group": "P6/mmm", "share_of_atoms": 0.75, "formation_energy_eV_per_atom": -1.07, "structure_is_from": "the Materials Project"}, {"formula": "Hf", "share_of_atoms": 0.25}], "energy_above_that_mixture_meV_per_atom": 25}, "measured": ["Measured on HfB (cubic, Fm-3m): band gap 0 eV (a metal, no gap).", "Measured on HfB (phase not stated): band gap 0 eV (a metal, no gap).", "Measured on HfB (phase not stated): density 12.8 g/cm³ (specific gravity).", "Measured on HfB (phase not stated): density 12.405 g/cm³ (X-ray density).", "Measured on HfB (phase not stated): density 12.8 g/cm³.", "Measured on HfB (phase not stated): formation enthalpy -47 kcal/mol (298 K)."], "structure": {"cell": {"a": 3.506, "b": 9.136, "c": 3.223}, "sites": [["Hf", "4c", 0, 0.1424, 0.25], ["B", "4c", 0, 0.4438, 0.25]], "relaxed_in": "r²SCAN", "before_relaxation": {"source": "a calculated one from the Alexandria database", "space_group": "Cmcm", "cell": {"a": 3.521, "b": 9.168, "c": 3.227}, "sites": [["Hf", "4c", 0, 0.1423, 0.25], ["B", "4c", 0, 0.4443, 0.25]]}}, "notes_on_the_results": {"notes": ["Another structure of this formula, one built by analogy with a form of TiB, in space group Pnma, lies 12 meV per atom below the crystal. That structure has a formation energy of −0.789 eV per atom and 12.9 Å³ per atom, and is listed with 8 atoms in its primitive cell. On its own mesh of k-points, that structure's gap is zero in r²SCAN.", "No lower state came from starting with parallel or opposed spins. The first, coarse run had moments, which died in the relaxation."]}, "run_times": {"relaxation_and_ground_state": ["The learned potential PET-MAD, first guess at the structure, which DFT may not use (4 atoms): 11 s on 4 vCPUs (AMD EPYC).", "r²SCAN single point, 11 runs: from 7 s (4 atoms, 200 k-points, spin-polarised) to 16 s (8 atoms, 336 k-points, spin-polarised, light settings) on 4 vCPUs (AMD EPYC), summing to 1.8 min.", "r²SCAN single point (8 atoms, 378 k-points, spin-polarised, light settings): 9 s on 16 vCPUs (AMD EPYC).", "r²SCAN relaxation, 3 runs (4 atoms): from 12 s (768 k-points, spin-polarised, 8 steps) to 16 s (4,080 k-points, 5 steps) on 16 vCPUs (AMD EPYC), summing to 40 s.", "r²SCAN single point with band energies (4 atoms, 864 k-points, bands at 622 k-points): 19 s on 4 vCPUs (AMD EPYC).", "r²SCAN single point with density of states (4 atoms, 3,072 k-points): 23 s on 4 vCPUs (AMD EPYC).", "r²SCAN+SOC single point with density of states (4 atoms, 3,072 k-points): 24 s on 16 vCPUs (AMD EPYC).", "Together these used 30 vCPU-minutes."]}}